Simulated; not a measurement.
{"formula": "Co2Rh3Ir4", "space_group": "C2/m", "property": "electric field gradients and quadrupole couplings", "method": {"name": "r²SCAN", "program": "dft", "known_error": "These runs use the DFT code's usual PAW data, as the ground state did."}, "notes": ["The gradients are for atoms at rest. Vzz is the tensor's principal value of largest size. A coupling is the size of eQVzz/h, for the isotope's tabulated quadrupole moment Q (Stone, IAEA, INDC(NDS)-0833, 2021). A site's number counts its element's sites in the structure's order.", "Spin–orbit coupling is left out, which can move the gradients at and beside Ir. In our tests it moved some heavy elements' by next to nothing, and Bi's in Bi₂Se₃ by over half.", "The gradients are those of the magnetic state, whose order, uneven filling of the orbitals or slight distortion can give a site a gradient or an asymmetry that the structure's symmetry forbids. Where it makes a site's atoms differ, the largest is given. An NQR line leaves out the hyperfine field of that order, which would split it.", "The remaining notes are on the crystal's structure and ground state.", "r²SCAN puts the magnetic metals Cr, Fe and Co too low in energy beside many of their compounds, so one that has been made can seem unstable, most of all where that element is among its competing phases.", "r²SCAN can give a metal moments that are too large, or that the real one lacks, and can choose the wrong order."], "caution": "Some of these results are doubtful; see the notes after them.", "values": {"sites": {"Co": {"Vzz_1e21_V_per_m2": -2.44, "asymmetry": 0.77, "isotope": "59Co", "quadrupole_coupling_size_MHz": 24.7, "highest_NQR_line_MHz": 4.96}, "Rh1": {"Vzz_1e21_V_per_m2": -3.09, "asymmetry": 0.84}, "Rh2": {"Vzz_1e21_V_per_m2": -1.78, "asymmetry": 0.22}, "Ir1": {"Vzz_1e21_V_per_m2": -0.89, "asymmetry": 0.55, "Vzz_axis": "towards a neighbouring Rh", "isotope": "191Ir", "quadrupole_coupling_size_MHz": 17.7, "highest_NQR_line_MHz": 9.27}, "Ir2": {"Vzz_1e21_V_per_m2": 1.07, "asymmetry": 0.28, "Vzz_axis": "at 43° to its shortest bond (to Rh)", "isotope": "191Ir", "quadrupole_coupling_size_MHz": 21.1, "highest_NQR_line_MHz": 10.7}}}, "structure": {"cell": {"a": 13.971, "b": 2.681, "c": 7.187, "beta": 115.36}, "sites": [["Co", "4i", 0.3297, 0, 0.9985], ["Rh", "2a", 0, 0, 0], ["Rh", "4i", 0.151, 0, 0.6812], ["Ir", "4i", 0.1836, 0, 0.3309], ["Ir", "4i", 0.4808, 0, 0.6672]], "relaxed_in": "r²SCAN", "starting_structure": "a calculated one from the Alexandria database"}, "ground_state": {"method": "r²SCAN", "program": "dft", "energy_above_hull_meV_per_atom": 59, "magnetic_order": "antiferromagnetic"}, "notes_on_the_results": {"notes": ["At Ir1, a coarser mesh of k-points changes the gradient by 9%.", "At Ir2, a coarser mesh of k-points changes the gradient by 12%.", "By Löwdin's projections in the DFT code, Ir1's d orbitals hold 7.90 electrons, and dxy + dx²−y² − (dxz + dyz)/2 − dz² is −0.12, with z along the axis of Vzz; Ir2's d orbitals hold 7.87 electrons, and dxy + dx²−y² − (dxz + dyz)/2 − dz² is −0.09, with z along the axis of Vzz. These counts move charge from anions to cations, so they compare only between sites with like neighbours, and to about 0.03 electron. A positive imbalance makes Vzz more positive, but uneven p orbitals, which aren't counted, often outweigh it.", "The gradient at Ir1 and Ir2 is less sure than the known error says.", "At Co, Rh1 and Rh2, a coarser mesh of k-points may change the gradient by up to a quarter, or by 0.04 × 10²¹ V/m² where it is small.", "Where the asymmetry is near 1, Vzz's sign and axis say little."]}, "run_times": {"this_property": ["r²SCAN single point with electric field gradients (18 atoms, 900 k-points, spin-polarised): 1.9 min on 16 vCPUs (Intel Xeon).", "r²SCAN single point with electric field gradients on a coarser k-mesh as a check (18 atoms, 400 k-points, spin-polarised): 2.3 min on 16 vCPUs (Intel Xeon).", "r²SCAN single point (18 atoms, 432 k-points, spin-polarised): 2.8 min on 16 vCPUs (Intel Xeon).", "Together these used 1.9 vCPU-hours."]}}